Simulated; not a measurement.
{"formula": "Ca3La4Co2", "space_group": "C2/m", "property": "Bader charges", "method": {"name": "r²SCAN, with Bader's analysis of the density", "program": "our DFT code", "known_error": "In our tests on over 100 crystals, our DFT code's and VASP's mean charges of an element differed by 0.01 e in the median, and by about 0.3 e at most, in perchlorates, where our DFT code's match a calculation with all the electrons."}, "notes": ["Sites are numbered by element in the order of the structure's list, and are given only where an element's atoms differ by 0.05 e or more.", "A Bader charge is not an oxidation state: in a salt it's usually smaller, and in an alloy it also counts how the atoms share the space.", "Our own script averages the atoms' charges, and gives any maximum of the density on a bond between two like atoms of a non-metal or metalloid to those atoms.", "Electrons between the atoms, as in an electride, count as an atom's unless the density has a maximum there.", "The remaining notes are on the crystal's structure and ground state.", "r²SCAN puts the magnetic metals Cr, Fe and Co too low in energy beside many of their compounds, so one that has been made can seem unstable, most of all where that element is among its competing phases."], "caution": "The crystal's structure or ground state is in some doubt; see the notes after the results.", "structure": {"cell": {"a": 18.987, "b": 3.896, "c": 9.745, "beta": 116.62}, "sites": [["Ca", "2a", 0, 0, 0], ["Ca", "4i", 0.3613, 0, 0.1693], ["La", "4i", 0.0822, 0, 0.4449], ["La", "4i", 0.2842, 0, 0.6976], ["Co", "4i", 0.3251, 0, 0.431]], "relaxed_in": "r²SCAN", "starting_structure": "a calculated one from the Alexandria database"}, "values": {"mean_charges_e": {"Ca": 0.62, "La": 0.41, "Co": -1.75}, "charges_of_unlike_sites_e": {"Ca1": 0.09, "Ca2": 0.88, "La1": 0.13, "La2": 0.69}, "mean_basin_volumes_Å3": {"Ca": 34.4, "La": 40.2, "Co": 29.1}}, "ground_state": {"method": "r²SCAN", "program": "our DFT code", "energy_above_hull_meV_per_atom": 98, "magnetic_order": "ferromagnetic", "kind_of_order_is_decided_in_this_method": false}, "notes_on_the_results": {"notes": ["The remaining notes are on the crystal's structure and ground state.", "The magnetic order is undecided, since the lowest states are too close to rank with confidence. DFT often gives a metal weak moments that the real one lacks, so this one's may not be real."]}, "run_times": {"this_property": ["Our DFT code, r²SCAN single point with Bader charges, 2 runs (9 atoms, 320 k-points, spin-polarised): 1.8 to 3.4 min each on 16 vCPUs (AMD EPYC)."]}}